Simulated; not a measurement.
{"formula": "Fe2Zn", "space_group": "P-3m1", "property": "magnetocrystalline anisotropy and orbital moments", "method": {"name": "r²SCAN with spin–orbit coupling, in the projected form, by second variation, summed by tetrahedra", "program": "dft", "known_error": "On 20 ferromagnetic metals in our tests, given their measured structures and orders, it had the measured easy direction for 16 and the anisotropy constant within a factor of two for 10, but another order can reverse its sign. r²SCAN has no unique form for spins that can tilt. On 60 random magnets with small cells, in the DFT code but with smearing, older PAW data and coarser k-meshes, the spin–orbit part in its multicollinear form, which we trust less, differed from the projected form's by a median of 21%, and had the other sign for 6. In the projected form, second variation came within 10% of self-consistent runs for 56 of the 58 of those that had both."}, "notes": ["The anisotropy field is 2K/M, the magnetic hardness is √(K/μ₀M²), and the bound on the energy product is for a coercivity as large as that field.", "The anisotropy is for 0 K, and includes the dipolar energy. We haven't tested the orbital moments against measurements.", "The remaining notes are on the crystal's structure and ground state.", "r²SCAN puts the magnetic metals Cr, Fe and Co too low in energy beside many of their compounds, so one that has been made can seem unstable, most of all where that element is among its competing phases.", "r²SCAN can give a metal moments that are too large, or that the real one lacks, and can choose the wrong order."], "caution": "Some of these results are doubtful; see the notes after them.", "values": {"anisotropy_constant_MJ_per_m3": 0.13, "anisotropy_energy_meV_per_magnetic_atom": 0.015, "easy_axis": "c", "direction_is_clear_of_the_k_point_error": true, "anisotropy_field_T": 0.21, "magnetic_hardness_parameter": 0.27, "bound_on_the_energy_product_kJ_per_m3": 221, "spin_magnetisation_T": 1.51, "orbital_moments_μB": {"spins along c": {"Fe": 0.048}, "spins along a": {"Fe": 0.046}}}, "structure": {"cell": {"a": 4.097, "c": 2.491}, "sites": [["Fe", "2d", "1/3", "2/3", 0.3612], ["Zn", "1a", 0, 0, 0]], "relaxed_in": "r²SCAN", "starting_structure": "a calculated one from the Alexandria database"}, "ground_state": {"method": "r²SCAN", "program": "dft", "energy_above_hull_meV_per_atom": 46, "magnetic_order": "ferromagnetic"}, "notes_on_the_results": {"notes": ["Spin–orbit coupling is added to the collinear state by second variation. In r²SCAN the spin moments within atomic spheres are Fe 2.55, Zn −0.08 μB.", "The easy axis is c. Spins at right angles to it, along a, cost 0.0145 meV per magnetic atom more, so K = 0.128 MJ/m³, to within about 0.026 from the k-points and how they are summed.", "In meV per magnetic atom, the energy along a less that along c is made of −0.0049 from spin–orbit coupling in second variation with smearing, −0.0037 from removing the smearing and +0.0231 from the dipolar fields between the atoms (without a sample's shape). Half the change in each element's spin–orbit energy is Fe +0.0195, Zn −0.0238. That splits what two elements cause together equally between them, and would add up to the first part if second order were exact. The shares leave out what removing the smearing adds, so they are at best a rough guide to which element causes the anisotropy.", "Orbital moments are means over a site's atoms, projected on orthogonalised (Löwdin) atomic orbitals, in second variation, and positive where parallel to the atom's spin.", "The elements' parts nearly cancel, so second variation may be far off a self-consistent result.", "The dipolar part is summed over the spin density of the run without spin–orbit coupling. It leaves out each atom's field on itself, taking an atom to be all the points that lie nearest to it. With touching spheres as the atoms, it would be +0.0225 meV per magnetic atom, in place of +0.0231.", "In its projected form, r²SCAN sees the spin density only along the direction that is being tested, so a tilt of the spins away from that direction has no exchange field.", "The finest k-mesh has 9,000 points. The directions' energies are summed on it by tetrahedra, which have no smearing but converge more slowly with the k-mesh. The density, the spin and orbital moments and the elements' shares have a Gaussian smearing of 0.1 eV. The PAW data and the cutoff, of 561 eV, are the defaults of the DFT code."]}, "run_times": {"this_property": ["r²SCAN single point (3 atoms, 1,125 k-points, spin-polarised): 25 s on 4 vCPUs (Intel Xeon).", "NumPy and SciPy, dipolar sum over the spin density: 4 s on 4 vCPUs (Intel Xeon).", "r²SCAN single point with force-theorem magnetic anisotropy, continued from the converged state (3 atoms, 1,125 k-points, 9,000-point k-mesh for the non-self-consistent bands, spin-polarised): 2.3 min on 4 vCPUs (Intel Xeon).", "Together these used 11 vCPU-minutes."]}}